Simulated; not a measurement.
{"series": "Wet etching by H₃PO₄, with 3 further water molecules: M(OH)₂(H₂O)–SbH₂", "what_changes": "the element M", "about": "These values are gathered from the members' own records, and the series may have further members that aren't given here. A pair of members is compared in the methods that have both. The methods disagree on it if two put it in opposite orders, each by more than any stated margin, and it's otherwise too close to tell if one is within that margin. Signs are counted likewise. A percentage is null where the mean size is within the margin. Agreement between methods doesn't show that they're right.", "quantities": [{"quantity": "the free-energy barrier at 25 °C, in kJ/mol, as the largest rise from the separate reactants, their complex or an intermediate", "methods_and_checks": ["Each cluster is a free molecule, whose name gives the bond that breaks after a dash, or as atoms 1 and 2 of its SMILES, and one step's rate isn't a film's etch rate. The functionals' values are def2-TZVPD single points by PySCF 2.15.1, in SMD water unless another continuum is named, on B3LYP-D4's structures, which a learned potential proposed, and with B3LYP-D4's vibrations. Any CCSD(T) is Psi4 1.11's DLPNO, with MP2's correction to the basis limit and ωB97M-V's solvation. The separate reactants are the cluster alone, and the etchant with its waters, each at 1 mol/L but for water, which is pure. Every method's barrier is along the path whose top is the lowest found by ωB97M-V, though it may start from a minimum beside that path, and every method's highest free energy is on that same path, which needn't be the lowest by the other methods. These calculations missed their check against measurements. ωB97M-V's barriers are 13 kJ/mol (17%) off on average for molecules in water, and order 49 of 53 clearly different pairs rightly, but its differences are about as far off as the measured ones are large. Against films' etch rates it's 27 kJ/mol (30%) off for Si, Ge and their compounds, and 44 (54%) too low for metals' oxides. It orders only 24 of 35 clear pairs of films rightly, and wrongly makes nitride faster than silica in dilute HF, and Ge slower than Si in H₂O₂.", "A metal starts with at most four neighbours here, fewer than it has in many solids, and so may react far more easily than its film. Its levels include its uptake of water, which is taken to be fast, so they aren't like for like with a nonmetal's. It can take up only the case's own few waters, which it shares with any second metal, so it may still have too few."], "members": [{"member": "Al(OH)₂(H₂O)–SbH₂", "note": "Binding first.", "ωB97M-V": 34.3, "PBE0-D3(BJ)": 39.7, "r²SCAN-D4": 37.9, "LC-ωPBE-D3(BJ)": 35.5, "ωB97M-V in C-PCM": 31.2}, {"member": "Ga(OH)₂(H₂O)–SbH₂", "note": "Binding first. Its record lists a doubt.", "ωB97M-V": 91.4, "PBE0-D3(BJ)": 82.7, "r²SCAN-D4": 78.8, "LC-ωPBE-D3(BJ)": 75.5, "ωB97M-V in C-PCM": 100.0}, {"member": "In(OH)₂(H₂O)–SbH₂", "note": "Binding first.", "ωB97M-V": 121.2, "PBE0-D3(BJ)": 114.4, "r²SCAN-D4": 114.0, "LC-ωPBE-D3(BJ)": 100.2, "ωB97M-V in C-PCM": 138.9}], "agreement": {"margin": 4.0, "all methods": {"on_each_member's_sign": {"agree": 3, "disagree": 0}, "on_each_pair's_order": {"agree": 3, "disagree": 0}}, "PBE0-D3(BJ) against ωB97M-V": {"on_each_member's_sign": {"agree": 3, "disagree": 0}, "on_each_pair's_order": {"agree": 3, "disagree": 0}, "mean_difference": -3.37, "mean_absolute_difference_as_percent_of_the_mean_size": 8.5, "mean_absolute_difference_in_changes_between_members_as_percent_of_their_mean_size": 16.2}, "r²SCAN-D4 against ωB97M-V": {"on_each_member's_sign": {"agree": 3, "disagree": 0}, "on_each_pair's_order": {"agree": 3, "disagree": 0}, "mean_difference": -5.4, "mean_absolute_difference_as_percent_of_the_mean_size": 9.5, "mean_absolute_difference_in_changes_between_members_as_percent_of_their_mean_size": 18.6}, "LC-ωPBE-D3(BJ) against ωB97M-V": {"on_each_member's_sign": {"agree": 3, "disagree": 0}, "on_each_pair's_order": {"agree": 3, "disagree": 0}, "mean_difference": -11.9, "mean_absolute_difference_as_percent_of_the_mean_size": 15.4, "mean_absolute_difference_in_changes_between_members_as_percent_of_their_mean_size": 25.5}, "ωB97M-V in C-PCM against ωB97M-V": {"on_each_member's_sign": {"agree": 3, "disagree": 0}, "on_each_pair's_order": {"agree": 3, "disagree": 0}, "mean_difference": 7.73, "mean_absolute_difference_as_percent_of_the_mean_size": 11.9, "mean_absolute_difference_in_changes_between_members_as_percent_of_their_mean_size": 23.9}}}, {"quantity": "the path's highest free energy above the separate reactants at 25 °C, in kJ/mol", "methods_and_checks": ["Each cluster is a free molecule, whose name gives the bond that breaks after a dash, or as atoms 1 and 2 of its SMILES, and one step's rate isn't a film's etch rate. The functionals' values are def2-TZVPD single points by PySCF 2.15.1, in SMD water unless another continuum is named, on B3LYP-D4's structures, which a learned potential proposed, and with B3LYP-D4's vibrations. Any CCSD(T) is Psi4 1.11's DLPNO, with MP2's correction to the basis limit and ωB97M-V's solvation. The separate reactants are the cluster alone, and the etchant with its waters, each at 1 mol/L but for water, which is pure. Every method's barrier is along the path whose top is the lowest found by ωB97M-V, though it may start from a minimum beside that path, and every method's highest free energy is on that same path, which needn't be the lowest by the other methods. These calculations missed their check against measurements. ωB97M-V's barriers are 13 kJ/mol (17%) off on average for molecules in water, and order 49 of 53 clearly different pairs rightly, but its differences are about as far off as the measured ones are large. Against films' etch rates it's 27 kJ/mol (30%) off for Si, Ge and their compounds, and 44 (54%) too low for metals' oxides. It orders only 24 of 35 clear pairs of films rightly, and wrongly makes nitride faster than silica in dilute HF, and Ge slower than Si in H₂O₂.", "A metal starts with at most four neighbours here, fewer than it has in many solids, and so may react far more easily than its film. Its levels include its uptake of water, which is taken to be fast, so they aren't like for like with a nonmetal's. It can take up only the case's own few waters, which it shares with any second metal, so it may still have too few."], "members": [{"member": "Al(OH)₂(H₂O)–SbH₂", "ωB97M-V": 19.2, "PBE0-D3(BJ)": 10.4, "r²SCAN-D4": 9.0, "LC-ωPBE-D3(BJ)": 16.3, "ωB97M-V in C-PCM": 12.4}, {"member": "Ga(OH)₂(H₂O)–SbH₂", "ωB97M-V": 62.5, "PBE0-D3(BJ)": 45.2, "r²SCAN-D4": 42.2, "LC-ωPBE-D3(BJ)": 45.0, "ωB97M-V in C-PCM": 64.4}, {"member": "In(OH)₂(H₂O)–SbH₂", "ωB97M-V": 54.9, "PBE0-D3(BJ)": 46.2, "r²SCAN-D4": 39.9, "LC-ωPBE-D3(BJ)": 35.4, "ωB97M-V in C-PCM": 64.9}], "agreement": {"margin": 4.0, "all methods": {"on_each_member's_sign": {"agree": 3, "disagree": 0}, "on_each_pair's_order": {"agree": 2, "disagree": 0, "too_close_to_tell": 1}}, "PBE0-D3(BJ) against ωB97M-V": {"on_each_member's_sign": {"agree": 3, "disagree": 0}, "on_each_pair's_order": {"agree": 2, "disagree": 0, "too_close_to_tell": 1}, "mean_difference": -11.6, "mean_absolute_difference_as_percent_of_the_mean_size": 25.5, "mean_absolute_difference_in_changes_between_members_as_percent_of_their_mean_size": 19.9}, "r²SCAN-D4 against ωB97M-V": {"on_each_member's_sign": {"agree": 3, "disagree": 0}, "on_each_pair's_order": {"agree": 2, "disagree": 0, "too_close_to_tell": 1}, "mean_difference": -15.2, "mean_absolute_difference_as_percent_of_the_mean_size": 33.3, "mean_absolute_difference_in_changes_between_members_as_percent_of_their_mean_size": 23.3}, "LC-ωPBE-D3(BJ) against ωB97M-V": {"on_each_member's_sign": {"agree": 3, "disagree": 0}, "on_each_pair's_order": {"agree": 3, "disagree": 0}, "mean_difference": -13.3, "mean_absolute_difference_as_percent_of_the_mean_size": 29.2, "mean_absolute_difference_in_changes_between_members_as_percent_of_their_mean_size": 38.3}, "ωB97M-V in C-PCM against ωB97M-V": {"on_each_member's_sign": {"agree": 3, "disagree": 0}, "on_each_pair's_order": {"agree": 2, "disagree": 0, "too_close_to_tell": 1}, "mean_difference": 1.7, "mean_absolute_difference_as_percent_of_the_mean_size": 13.7, "mean_absolute_difference_in_changes_between_members_as_percent_of_their_mean_size": 38.8}}}, {"quantity": "the free energy of the whole reaction with the neutral reagent, between separate molecules with no explicit water at 25 °C, in kJ/mol", "methods_and_checks": ["Each cluster is a free molecule, whose name gives the bond that breaks after a dash, or as atoms 1 and 2 of its SMILES, and one step's rate isn't a film's etch rate. The functionals' values are def2-TZVPD single points by PySCF 2.15.1, in SMD water unless another continuum is named, on B3LYP-D4's structures, which a learned potential proposed, and with B3LYP-D4's vibrations. Any CCSD(T) is Psi4 1.11's DLPNO, with MP2's correction to the basis limit and ωB97M-V's solvation. The separate reactants are the cluster alone, and the etchant with its waters, each at 1 mol/L but for water, which is pure.", "Against eight measured equilibria, ωB97M-V's net reactions are 28 kJ/mol (109%) too favourable for the four in which HF replaces a borate's OH, and 6 (47%) off on average for the rest."], "members": [{"member": "Al(OH)₂(H₂O)–SbH₂", "ωB97M-V": -124.5, "PBE0-D3(BJ)": -113.1, "r²SCAN-D4": -126.6, "LC-ωPBE-D3(BJ)": -118.7, "CCSD(T)": -123.0, "ωB97M-V in C-PCM": -128.1}, {"member": "Ga(OH)₂(H₂O)–SbH₂", "ωB97M-V": -35.5, "PBE0-D3(BJ)": -28.1, "r²SCAN-D4": -36.8, "LC-ωPBE-D3(BJ)": -38.8, "CCSD(T)": -32.3, "ωB97M-V in C-PCM": -40.6}, {"member": "In(OH)₂(H₂O)–SbH₂", "ωB97M-V": 10.4, "PBE0-D3(BJ)": 19.9, "r²SCAN-D4": 11.3, "LC-ωPBE-D3(BJ)": 3.9, "CCSD(T)": 10.4, "ωB97M-V in C-PCM": 17.6}], "agreement": {"margin": 4.0, "all methods": {"on_each_member's_sign": {"agree": 2, "disagree": 0, "too_close_to_tell": 1}, "on_each_pair's_order": {"agree": 3, "disagree": 0}}, "PBE0-D3(BJ) against ωB97M-V": {"on_each_member's_sign": {"agree": 3, "disagree": 0}, "on_each_pair's_order": {"agree": 3, "disagree": 0}, "mean_difference": 9.43, "mean_absolute_difference_as_percent_of_the_mean_size": 16.6, "mean_absolute_difference_in_changes_between_members_as_percent_of_their_mean_size": 3.0}, "r²SCAN-D4 against ωB97M-V": {"on_each_member's_sign": {"agree": 3, "disagree": 0}, "on_each_pair's_order": {"agree": 3, "disagree": 0}, "mean_difference": -0.833, "mean_absolute_difference_as_percent_of_the_mean_size": 2.5, "mean_absolute_difference_in_changes_between_members_as_percent_of_their_mean_size": 2.2}, "LC-ωPBE-D3(BJ) against ωB97M-V": {"on_each_member's_sign": {"agree": 2, "disagree": 0, "too_close_to_tell": 1}, "on_each_pair's_order": {"agree": 3, "disagree": 0}, "mean_difference": -1.33, "mean_absolute_difference_as_percent_of_the_mean_size": 9.2, "mean_absolute_difference_in_changes_between_members_as_percent_of_their_mean_size": 9.1}, "CCSD(T) against ωB97M-V": {"on_each_member's_sign": {"agree": 3, "disagree": 0}, "on_each_pair's_order": {"agree": 3, "disagree": 0}, "mean_difference": 1.57, "mean_absolute_difference_as_percent_of_the_mean_size": 2.8, "mean_absolute_difference_in_changes_between_members_as_percent_of_their_mean_size": 2.4}, "ωB97M-V in C-PCM against ωB97M-V": {"on_each_member's_sign": {"agree": 3, "disagree": 0}, "on_each_pair's_order": {"agree": 3, "disagree": 0}, "mean_difference": -0.5, "mean_absolute_difference_as_percent_of_the_mean_size": 9.3, "mean_absolute_difference_in_changes_between_members_as_percent_of_their_mean_size": 9.1}}}]}